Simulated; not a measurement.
{"formula": "BaTa2Se6", "space_group": "P-31m", "property": "band gap", "method": {"name": "HSE06, without phonons or spin–orbit coupling, but for the values that name the coupling", "program": "dft", "known_error": "In our tests on 150 semiconductors to which it gave 1 to 4 eV, HSE06 missed the measured gap by 0.3 eV on average, and was up to about 1 eV too narrow in ionic ones."}, "notes": ["HSE06's band edges were sought on its k-mesh, at points where the ground state's bands lie at or near their edges, and where its own levels pointed to a narrower gap. So a place that symmetry doesn't fix is usually taken from those bands, and is only rough.", "The change that spin–orbit coupling makes to the gap is from HSE06 made self-consistent with it.", "In our tests on 16 gaps under 4 eV, HSE06 with the coupling was 0.2 eV narrower than measured on average, and it can be 1 eV narrower in an ionic crystal.", "Coordinates of k are in the reciprocal axes of the conventional cell."], "values": {"band_gap_eV": 1.69, "gap_type": "indirect, but nearly direct", "valence_top_at": "near k = (0.25, 0, 0)", "conduction_bottom_at": "near k = (0.33, 0, 0)", "least_direct_gap_eV": 1.71, "least_direct_gap_at": "near k = (0.3, 0, 0)", "band_gap_with_spin_orbit_eV": 1.61, "gap_type_with_spin_orbit": "indirect", "least_direct_gap_with_spin_orbit_eV": 1.66}, "structure": {"cell": {"a": 6.725, "c": 6.77}, "sites": [["Ba", "1a", 0, 0, 0], ["Ta", "2d", "1/3", "2/3", 0.5], ["Se", "6k", 0.4034, 0, 0.272]], "relaxed_in": "r²SCAN+rVV10", "starting_structure": "a calculated one from the Alexandria database"}, "ground_state": {"method": "r²SCAN+rVV10", "program": "dft", "energy_above_hull_meV_per_atom": 93, "band_gap_eV": 1.26, "band_gap_with_spin_orbit_eV": 1.18, "magnetic_order": "none"}, "notes_on_the_results": {"notes": ["At their nearest, the two edges' k-points lie 0.09 Å⁻¹ apart."]}, "run_times": {"this_property": ["HSE06 single point with band energies, 2 runs (9 atoms): 16 s (3×3×3 k-mesh, bands at 2 k-points) and 31 s (4×4×4 k-mesh, bands at 4 k-points) on 16 vCPUs (AMD EPYC).", "HSE06+SOC single point with band energies (9 atoms, 3×3×3 k-mesh, bands at 2 k-points): 77 s on 32 vCPUs (AMD EPYC).", "Together these used 54 vCPU-minutes."]}}